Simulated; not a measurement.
{"formula": "NiPtAu", "space_group": "I4mm", "property": "orbital make-up of the electronic states", "method": {"name": "r²SCAN, with Löwdin's projections of the states", "program": "our DFT code", "known_error": "In our tests on 61 crystals, our DFT code and VASP agreed within 0.05 eV on a centre and 1 point on a share nine times in ten, but another choice of orbitals often changes a share by 10 to 60% of itself, and typically moves a centre by 0.1 eV, or by 0.3 for an early metal's d and 0.7 for a metal's p."}, "notes": ["Our DFT code projects the states on free atoms' orbitals, made orthogonal by Löwdin's method, and our own script averages over energy, so counts and shares are approximate.", "A shell's centre is the mean energy of the middle 80% of its filled states, over all its element's atoms, and its marks are the means around their 10% and 90% points. Its count includes its share of the bonds, so a formally empty shell has one too.", "Energies are from the Fermi level, and states are counted down to −12 eV. A shell may have gaps between its marks, so its centre is a mean and needn't be a level. Weight in a distant band can pull a mark far out, and the centre too.", "Densities of states are of both spins, and are converged to about 5%, except beside narrow peaks and in dips. Those at the Fermi level are averaged over about 0.1 eV, so beside a steep edge they take in its tail.", "The rest of the states lies in shells that aren't named, such as most elements' outer s, or in no orbital, as between the atoms. Most metals' empty p shells aren't projected on, so their neighbours' counts and shares take in part of that weight.", "These states are calculated without spin–orbit coupling, which would split Au 5d and Pt 5d.", "The remaining notes are on the crystal's structure and ground state.", "r²SCAN can give a metal moments that are too large, or that the real one lacks, and can choose the wrong order."], "caution": "The crystal's structure or ground state is in some doubt; see the notes after the results.", "structure": {"cell": {"a": 2.794, "c": 11.19}, "sites": [["Ni", "2a", 0, 0, 0], ["Pt", "2a", 0, 0, 0.3535], ["Au", "2a", 0, 0, 0.6626]], "relaxed_in": "r²SCAN", "starting_structure": "a calculated one from the Alexandria database"}, "values": {"filled_shells": {"Ni 3d": {"electrons_per_atom": 8.7, "centre_eV": -2.03, "lower_mark_eV": -4.4, "upper_mark_eV": -0.6}, "Pt 5d": {"electrons_per_atom": 9.1, "centre_eV": -3.28, "lower_mark_eV": -5.9, "upper_mark_eV": -0.9}, "Au 5d": {"electrons_per_atom": 9.7, "centre_eV": -4.62, "lower_mark_eV": -6.5, "upper_mark_eV": -2.1}}, "states_at_the_fermi_level_per_eV_per_atom": 0.77, "mean_states_per_eV_per_atom_in_ranges_from_the_fermi_level": {"−1.5 to 0 eV": 1.35, "−0.3 to 0 eV": 0.79, "0 to 0.3 eV": 1.04, "0 to 1.5 eV": 0.48}, "shares_at_the_fermi_level_percent": {"Ni 3d": 53, "Pt 5d": 29, "Au 5d": 6, "the rest": 11}, "states_at_the_fermi_level_per_eV_per_atom_of_its_element": {"Ni 3d": 1.22, "Pt 5d": 0.68, "Au 5d": 0.15}}, "ground_state": {"method": "r²SCAN", "program": "our DFT code", "energy_above_hull_meV_per_atom": 87, "magnetic_order": "antiferromagnetic", "kind_of_order_is_decided_in_this_method": false}, "notes_on_the_results": {"notes": ["Within 1.5 eV of the Fermi level the density of states, per eV and atom and averaged over about 0.1 eV, is highest (1.98) at the lower end of that range. Within 1.5 eV of the Fermi level it is lowest (0.25) at +1.30 eV.", "The remaining notes are on the crystal's structure and ground state.", "The magnetic order is undecided, since the lowest states are too close to rank with confidence."]}, "run_times": {"this_property": ["Our DFT code, r²SCAN single point with density of states (6 atoms, 676 k-points, 3,174-point k-mesh for the density of states, spin-polarised): 40 s on 16 vCPUs (Intel Xeon)."]}}